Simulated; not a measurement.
{"conductor": "Al3Sc (L12)", "space_group": "Pm-3m (221)", "shape": "a free-standing (111) film", "atoms_in_the_bare_cut's_repeat": "Al24Sc8", "cover_on_the_upper_face": "H", "nominal_thickness_nm_at_r²SCAN's_lattice": 1.89, "series": ["The (111) films of Al3Sc (L12), with H on the upper face", "Covers on the 1.89 nm (111) film of Al3Sc (L12)"], "about": "The ballistic conductance counts the channels that are open along the current, with the atoms at rest. It's the most that this perfect periodic structure could pass, with ideal contacts, and isn't a resistivity: a real line conducts far less once it's longer than a mean free path, and roughness can scatter its surface's states most.", "method": "Plane-wave PAW DFT in VASP, in r²SCAN, PBEsol and RPBE, at 450 eV, with the datasets H, Al and Sc_sv, about 13 Å of vacuum and no dipole correction. The structure is r²SCAN's, and in PBEsol and RPBE it's scaled evenly to that method's own bulk volume, without being relaxed again. The self-consistent run, which gives the work function, has a Gaussian smearing of 0.06 eV, and k-points that span 60 Å or more. In its fixed potential we took the bands and their slopes at 73 k-points in r²SCAN. Our own script then continued each level linearly across its cell of that mesh, found the chemical potential at 300 K, and averaged the number of open channels over the electrons' energies. The bulk's values are calculated likewise, along the same direction. The nominal thickness is that of a layer that holds the conductor's atoms at the bulk's mean volume for an atom. The adsorption energy is over the bare film and half of a molecule of H2, at 0 K and with no zero-point energy, so a negative one binds. 1 fΩ m² is 10⁻¹⁵ Ω m², and one quantum is 77.5 µS.", "structure_found_by": "It's a flat cut through the crystal. It keeps r²SCAN's bulk lattice along its plane, in the shortest repeat. PBEsol relaxed all its atoms, both as cut and from a shaken start with no symmetry. The shaken one ended no lower, to within 9 meV, so r²SCAN then relaxed the other. Longer repeats and other packings weren't searched, so it needn't be the lowest form, and a real film might reconstruct or break up. One H atom in each repeat was then set on the upper face at 6 places in turn, and the whole film was shaken and relaxed in PBEsol. Those ended up to 1.10 eV apart, and r²SCAN relaxed the lowest, in any symmetry that it nearly had and that cost it no energy. It did the same for the next that was over 0.02 eV higher, and this is the lower of the two. Other coverages, other orders and starts beneath the face weren't tried. The cover has one atom in each repeat of the bare film, or 3.5 per nm². It's perfectly ordered, so it changes the bands but scatters nothing. Its atoms lie 5.8 Å apart, in rows that are 5.0 Å apart and run at 60° to [10-1] and 30° to [1-21]. r²SCAN's relaxation has 0.1 eV of smearing, and k-points that span 40 Å or more. With those it also tried a start with parallel moments and one with mixed signs. No moment of 0.1 μB stayed that lowers the cell by 3 meV, so the final runs start with no spin.", "tests": "Our sums gave free electrons' exact conductance within 1% in one, two and three dimensions, but they can miscount at a node or a small gap, usually upwards, unless the mesh there is very fine. Several metals' bulk conductances are within about 1% of those that a second code, our DFT code, gave by another method, and CoSi's and CuAl2's within 3%. A finer mesh moved most tested bulks' by at most about 1%. In seven films, of Cu, Ru, Mo, NiAl, MoP, CoSi and NbAs, a cutoff of 600 eV, 5 Å more vacuum, denser k-points or a finer mesh for the bands moved r²SCAN's conductance by at most 1.1%, its excess energy by 0.4% and its work function by 0.03 eV (0.7%). ", "lab_check": "The conductance hasn't been checked against measurements. The work functions missed our check, on 24 clean faces of ten elements, in films of 1.5 nm or more, against Derry, Kern and Worth's recommended values (as arXiv:1902.07811 quotes them). On average r²SCAN's were 0.28 eV (5.9%) off, PBEsol's 0.20 eV (4.2%) and RPBE's 0.41 eV (8.7%), mostly too low, where our mark was 5%. Their changes between faces were 38 to 43% off, against a mark of 35%, though about 89% had the right sign.", "results": {"r²SCAN": {"ballistic_conductance_along": {"[10-1]": {"in_quanta_of_2e2_over_h_per_nm_of_width": 7.91, "per_area_of_the_cross_section_per_fOhm_m2": 0.325, "the_bulk's_per_fOhm_m2": 0.571, "over_the_bulk's": 0.568, "over_the_bare_film's": 0.843, "quanta_with_the_chemical_potential_shifted_by_eV": {"-0.2": 9.93, "-0.1": 8.84, "+0.1": 8.93, "+0.2": 8.83}, "conductivity_over_the_bulk's_if_all_states_had_one_lifetime": 0.332}, "[1-21]": {"in_quanta_of_2e2_over_h_per_nm_of_width": 7.87, "per_area_of_the_cross_section_per_fOhm_m2": 0.323, "the_bulk's_per_fOhm_m2": 0.562, "over_the_bulk's": 0.575, "over_the_bare_film's": 0.854, "quanta_with_the_chemical_potential_shifted_by_eV": {"-0.2": 9.99, "-0.1": 8.73, "+0.1": 8.94, "+0.2": 8.89}, "conductivity_over_the_bulk's_if_all_states_had_one_lifetime": 0.34}}, "density_of_states_at_the_chemical_potential_per_eV_and_atom_of_the_conductor": 0.303, "the_bulk's_density_of_states": 0.291, "mean_of_the_two_faces'_work_functions_eV": 4.27, "adsorption_energy_eV_per_atom": -0.46}, "PBEsol": {"lengths_scaled_by": 0.9967, "ballistic_conductance_along": {"[10-1]": {"in_quanta_of_2e2_over_h_per_nm_of_width": 8.09, "per_area_of_the_cross_section_per_fOhm_m2": 0.333, "the_bulk's_per_fOhm_m2": 0.576, "over_the_bulk's": 0.578, "over_the_bare_film's": 0.882, "quanta_with_the_chemical_potential_shifted_by_eV": {"-0.2": 9.84, "-0.1": 8.83, "+0.1": 9.11, "+0.2": 9.05}, "conductivity_over_the_bulk's_if_all_states_had_one_lifetime": 0.334}, "[1-21]": {"in_quanta_of_2e2_over_h_per_nm_of_width": 8.06, "per_area_of_the_cross_section_per_fOhm_m2": 0.332, "the_bulk's_per_fOhm_m2": 0.567, "over_the_bulk's": 0.586, "over_the_bare_film's": 0.894, "quanta_with_the_chemical_potential_shifted_by_eV": {"-0.2": 9.95, "-0.1": 8.75, "+0.1": 9.11, "+0.2": 9.07}, "conductivity_over_the_bulk's_if_all_states_had_one_lifetime": 0.34}}, "density_of_states_at_the_chemical_potential_per_eV_and_atom_of_the_conductor": 0.334, "the_bulk's_density_of_states": 0.31, "mean_of_the_two_faces'_work_functions_eV": 4.27, "adsorption_energy_eV_per_atom": -0.51}, "RPBE": {"lengths_scaled_by": 1.0122, "ballistic_conductance_along": {"[10-1]": {"in_quanta_of_2e2_over_h_per_nm_of_width": 8.06, "per_area_of_the_cross_section_per_fOhm_m2": 0.327, "the_bulk's_per_fOhm_m2": 0.562, "over_the_bulk's": 0.582, "over_the_bare_film's": 0.862, "quanta_with_the_chemical_potential_shifted_by_eV": {"-0.2": 9.88, "-0.1": 8.92, "+0.1": 8.88, "+0.2": 8.76}, "conductivity_over_the_bulk's_if_all_states_had_one_lifetime": 0.342}, "[1-21]": {"in_quanta_of_2e2_over_h_per_nm_of_width": 8.0, "per_area_of_the_cross_section_per_fOhm_m2": 0.324, "the_bulk's_per_fOhm_m2": 0.556, "over_the_bulk's": 0.583, "over_the_bare_film's": 0.871, "quanta_with_the_chemical_potential_shifted_by_eV": {"-0.2": 10.0, "-0.1": 8.9, "+0.1": 8.83, "+0.2": 8.9}, "conductivity_over_the_bulk's_if_all_states_had_one_lifetime": 0.349}}, "density_of_states_at_the_chemical_potential_per_eV_and_atom_of_the_conductor": 0.336, "the_bulk's_density_of_states": 0.328, "mean_of_the_two_faces'_work_functions_eV": 4.11, "adsorption_energy_eV_per_atom": -0.26}}, "agreement_on_the_conductance_per_area": {"[10-1]": {"range_across_methods_as_percent_of_their_mean": 3, "it_is": "below the bulk's in every method"}, "[1-21]": {"range_across_methods_as_percent_of_their_mean": 3, "it_is": "below the bulk's in every method"}}, "inside_the_film": {"about": "In r²SCAN. The shares of the conductance along [10-1] weigh each state by its projections on the atoms' spheres, which favour d orbitals.", "layers": 8, "spacings_of_the_top_layers_in_the_bulk_and_here_A": [[2.359, 2.412], [2.359, 2.388], [2.359, 2.364]], "the_cover": {"atoms_per_nm2": 3.5, "height_over_the_conductor's_highest_atom_A": 0.85, "bonds_within_1.25_times_its_shortest_A": {"Al": [1.87, 1.87], "Sc": [2.04]}, "percent_of_the_conductance": 0.3}, "percent_of_the_conductance_by_layer_from_the_top": [["Al3Sc", 13.6], ["Al3Sc", 12.9], ["Al3Sc", 9.6], ["Al3Sc", 10.7], ["Al3Sc", 10.8], ["Al3Sc", 10.7], ["Al3Sc", 14.8], ["Al3Sc", 16.5]]}, "structure_in_r²SCAN": {"repeat_A": [[5.7793, 0.0, 0.0], [2.8897, 5.0051, 0.0]], "currents'_directions": {"[10-1]": [1.0, 0.0, 0.0], "[1-21]": [0.0, -1.0, 0.0]}, "atoms_A": [["Al", 7.2, 4.199, 7.378], ["Al", 5.778, 1.739, 7.383], ["Al", 4.359, 4.198, 7.383], ["Sc", 2.89, 1.71, 7.536], ["Al", 4.362, 2.56, 9.822], ["Al", 2.891, 0.014, 9.822], ["Al", 1.422, 2.56, 9.822], ["Sc", 0.002, 0.043, 9.893], ["Al", 1.451, 0.879, 12.225], ["Al", 2.894, 3.377, 12.225], ["Al", 4.335, 0.88, 12.225], ["Sc", 5.783, 3.381, 12.231], ["Al", 7.229, 4.215, 14.595], ["Al", 5.784, 1.71, 14.593], ["Al", 4.337, 4.217, 14.593], ["Sc", 2.895, 1.713, 14.595], ["Al", 4.341, 2.548, 16.953], ["Al", 2.894, 0.049, 16.96], ["Al", 1.453, 2.545, 16.96], ["Sc", 0.007, 0.046, 16.959], ["Al", 1.445, 0.876, 19.324], ["Al", 2.892, 3.374, 19.312], ["Al", 4.332, 0.881, 19.312], ["Sc", 5.781, 3.38, 19.339], ["Al", 7.244, 4.224, 21.681], ["Al", 5.776, 1.744, 21.757], ["Al", 4.362, 4.193, 21.757], ["Sc", 2.885, 1.707, 21.642], ["Al", 4.292, 2.52, 24.156], ["Al", 2.904, -0.024, 24.137], ["Al", 1.395, 2.59, 24.137], ["Sc", -0.004, 0.04, 24.054], ["H", 1.553, 0.939, 25.009]]}, "run_times": ["r²SCAN relaxation of a bulk crystal, in VASP (4 atoms): 21 s on 16 vCPUs (AMD EPYC).", "r²SCAN bands of a bulk crystal, in VASP (4 atoms): 249 s on 32 vCPUs (Intel Xeon).", "PBEsol relaxation of a bulk crystal, in VASP, 2 runs (4 atoms): 11 to 19 s each on 16 vCPUs (AMD EPYC).", "PBEsol bands of a bulk crystal, in VASP (4 atoms): 132 s on 32 vCPUs (AMD EPYC).", "RPBE relaxation of a bulk crystal, in VASP, 2 runs (4 atoms): 11 to 17 s each on 16 vCPUs (AMD EPYC).", "RPBE bands of a bulk crystal, in VASP (4 atoms): 50 s on 32 vCPUs (AMD EPYC).", "PBEsol relaxation of a film, in VASP, 10 runs (32 to 33 atoms): 168 to 1,857 s each on 32 vCPUs (AMD EPYC, Intel Xeon).", "r²SCAN relaxation of a film, in VASP, 3 runs (32 to 33 atoms): 807 to 2,512 s each on 32 vCPUs (AMD EPYC, Intel Xeon).", "r²SCAN single point of a film, in VASP, 7 runs (32 to 33 atoms): 339 to 2,694 s each on 32 vCPUs (AMD EPYC, Intel Xeon).", "r²SCAN bands of a film, in VASP, 2 runs (32 to 33 atoms): 2,376 to 4,742 s each on 32 vCPUs (AMD EPYC).", "r²SCAN single point of a bulk crystal, in VASP (4 atoms): 198 s on 16 vCPUs (AMD EPYC).", "PBEsol bands of a film, in VASP, 2 runs (32 to 33 atoms): 1,031 to 1,539 s each on 32 vCPUs (AMD EPYC).", "PBEsol single point of a bulk crystal, in VASP (4 atoms): 56 s on 16 vCPUs (AMD EPYC).", "RPBE bands of a film, in VASP, 2 runs (32 to 33 atoms): 1,107 to 2,515 s each on 32 vCPUs (AMD EPYC, Intel Xeon).", "RPBE single point of a bulk crystal, in VASP (4 atoms): 57 s on 16 vCPUs (Intel Xeon).", "PBEsol relaxation of a film, in VASP, which ended unfinished, 2 runs (33 atoms): 2,872 to 3,086 s each on 32 vCPUs (AMD EPYC).", "r²SCAN relaxation of a molecule, in VASP, 2 runs (2 atoms): 26 to 31 s each on 16 vCPUs (AMD EPYC).", "r²SCAN single point of a molecule, in VASP (2 atoms): 12 s on 16 vCPUs (AMD EPYC).", "PBEsol single point of a film, in VASP (32 atoms): 175 s on 32 vCPUs (Intel Xeon).", "PBEsol relaxation of a molecule, in VASP, 2 runs (2 atoms): 6 to 11 s each on 16 vCPUs (AMD EPYC, Intel Xeon).", "PBEsol single point of a molecule, in VASP (2 atoms): 7 s on 16 vCPUs (AMD EPYC).", "RPBE single point of a film, in VASP (32 atoms): 255 s on 32 vCPUs (AMD EPYC).", "RPBE relaxation of a molecule, in VASP, 2 runs (2 atoms): 6 to 25 s each on 16 vCPUs (AMD EPYC).", "RPBE single point of a molecule, in VASP (2 atoms): 8 s on 16 vCPUs (AMD EPYC)."]}